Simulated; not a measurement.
{"formula": "PNF2", "space_group": "Cmc2_1", "property": "point defect", "of": {"defect": "F on N's site"}, "method": {"name": "DD-RSH-CAM supercell at one k-point, with the atoms held where r²SCAN+rVV10 left them after a search in PBEsol, and corrected for its size", "program": "VASP 6.6.1, with our DFT code for the band gap and the permittivities, and pydefect 0.10.1 for the correction"}, "notes": ["Charges from +2 to −2 were calculated, in a supercell of 64 atoms whose images lie 9.8 Å apart. There, at one mean-value k-point, away from Γ, VASP relaxed 18 defect structures with PBEsol, and then, with r²SCAN+rVV10, the best at each charge that the defect held. A relaxation stops, often at its first step in the second functional, once it is predicted to gain under 4 meV more in the first or 8 meV in the second, and that gain is counted. One that runs out of steps may have up to 50 meV left. The size correction (after Kumagai and Oba) uses a static permittivity of 2.6 to 4.9 by axis.", "The remaining notes are on the crystal's structure and ground state.", "The gap of a halide in r²SCAN+rVV10 is typically 25 to 35% too narrow, by our tests."], "caution": "Some of these results are doubtful; see the notes after them.", "values": {"host_band_gap_eV": 10.64, "stable_charges": null, "transition_levels": [{"charges": "+2/+1", "above_valence_band_eV": 0.83, "below_conduction_band_eV": 9.81}, {"charges": "+1/0", "above_valence_band_eV": 3.37, "below_conduction_band_eV": 7.27}, {"charges": "0/-2", "above_valence_band_eV": null, "below_conduction_band_eV": null}]}, "structure": {"cell": {"a": 8.373, "b": 5.143, "c": 4.907}, "sites": [["P", "4a", 0, 0.144, 0], ["N", "4a", 0, 0.0999, 0.3135], ["F", "8b", 0.1399, 0.3279, 0.9304]], "relaxed_in": "r²SCAN+rVV10", "starting_structure": "a calculated one from the Materials Project"}, "ground_state": {"method": "r²SCAN+rVV10", "program": "our DFT code", "energy_above_hull_meV_per_atom": 0, "magnetic_order": "none"}, "notes_on_the_results": {"notes": ["VASP then ran DD-RSH-CAM on five of the defect's structures and on the perfect cell, with the atoms held. Those are the states that were stable in r²SCAN or might become so, and the hybrid hasn't tested any other charge. The valence-band top is the perfect cell's highest level, moved by r²SCAN's step from its k-point to the true top, and the gap of 10.6 eV is DD-RSH-CAM's by our DFT code. DD-RSH-CAM's share of exact exchange falls from 100% at short range to 44% at long range, which is the inverse of the crystal's electronic permittivity, and is half way between at 0.3 Å.", "The study in r²SCAN has these doubts. At a charge of −1, but for the move of the conduction-band bottom to HSE06's, electrons are bound hardly more deeply than in the perfect crystal, if at all, and may lie on the host. So that charge isn't counted. Whether a charge more negative than 0 is stable isn't known, since that turns on an energy that this method can't give. The hybrid ran only on its structures, so a level beside a charge of −1 isn't settled here either.", "As the Fermi level rises through the gap, the defect's charge seems to go from +2 to +1, then 0, then −2. (+2/+1) lies 0.83 eV above the valence-band top and 9.81 eV below the conduction-band bottom. (+1/0) lies 3.37 eV above the valence-band top and 7.27 eV below the conduction-band bottom. (0/−2) isn't settled, and came out 8.00 eV above the valence-band top and 2.64 eV below the conduction-band bottom. It takes more than one electron at once, but there the charge −1 lies 0.02 eV higher, so near that a negative U isn't shown.", "Counting from the valence-band top, the study from r²SCAN+rVV10's energies, in HSE06's gap of 7.7 eV, has (+1/0) at 1.64 eV; (0/−1) at 5.73 eV; (−1/−2) at 5.89 eV. That puts (+1/0) 6.02 eV, (0/−1) 1.93 eV and (−1/−2) 1.77 eV below HSE06's conduction-band bottom. Not all of that study's levels are settled.", "At a charge of +2, it has 2 P at 1.68 to 1.87 Å, where N had 2 P at 1.55 Å. At a charge of +1, with one unpaired electron and 70% of the atoms' spin on one P and one N, it has 1 P at 1.51 Å, where N had 2 P at 1.55 Å (of which 1 P is now 2.92 Å away), and lies 0.4 Å off the site, and one P atom has moved 1.0 Å away from the defect's site. At a charge of 0, it has 1 P at 1.58 Å, where N had 2 P at 1.55 Å (of which 1 P is now 2.63 Å away), and lies 1.8 Å off the site, and 2 F atoms have moved 1.0 to 1.2 Å off their sites. At a charge of −2, it has 1 P at 1.71 Å, where N had 2 P at 1.55 Å (of which 2 P are now 2.70 to 3.23 Å away), and lies 2.1 Å off the site, and 2 F atoms have moved 0.6 to 0.7 Å away from the defect's site.", "At a charge of +1, DD-RSH-CAM leaves a force of 2.1 eV/Å, net of any in the perfect cell, on an atom, so that state might gain up to some tenths of an eV by relaxing.", "At a charge of −2 at least one starting structure didn't settle, or rearranged the whole cell, and is left out.", "At a charge of −2 it has moved so far that it is really an interstitial beside a vacancy. Only the nearest neighbours are listed, so longer bonds may be left out.", "In the study in r²SCAN, the last hole at a charge of +2 is bound hardly more deeply, if at all, than one that traps itself in the perfect crystal, which gains 0.67 eV with its self-interaction avoided. So it may belong or pass to the host, and that charge may not be stable. In our tests on seven alkali halides, DD-RSH-CAM's gap was within 0.45 eV of the measured one in five, and 0.8 and 1.3 eV too wide in the two fluorides. So this gap may be too wide, and levels may lie nearer one edge or both than is given."], "on_the_method": {"known_error": "This sort of defect wasn't checked systematically, but donors' levels deeper than 0.1 eV were 0.4 eV from measured ones on average, and anion vacancies' 0.2 eV."}}, "run_times": {"this_property": ["Our DFT code, r²SCAN DFPT permittivity and Born charges with their ground state (8 atoms, 96 k-points, further k-points of its own for the field's response): 9 s on 4 vCPUs (AMD EPYC).", "Our DFT code, RPA@r²SCAN dielectric matrix at one q-point with its ground state (8 atoms, 6 k-points, 948 empty bands, 150 eV screening cutoff): 9 s on 16 vCPUs (AMD EPYC).", "Our DFT code, DD-RSH-CAM single point (8 atoms, 64 k-points): 11 s on 16 vCPUs (AMD EPYC 9R45).", "Our DFT code, DD-RSH-CAM's screened stand-in single point with band energies (8 atoms, 64 k-points, bands at 2 k-points): 26 s on 16 vCPUs (AMD EPYC).", "Our DFT code, r²SCAN single point, 2 runs (8 atoms): 6 s (96 k-points) and 10 s (392 k-points) on 4 vCPUs (AMD EPYC).", "Our DFT code, r²SCAN single point with band energies, 2 runs (8 atoms, 96 k-points): 6 s (bands at 12 k-points) and 12 s (bands at 113 k-points) on 4 vCPUs (AMD EPYC).", "Our DFT code, HSE06 single point with band energies (8 atoms, 64 k-points, bands at 3 k-points): 26 s on 16 vCPUs (AMD EPYC).", "Our DFT code, r²SCAN single point with band energies (8 atoms, 180 k-points, bands at 4 k-points): 5 s on 4 vCPUs (AMD EPYC).", "Our DFT code, r²SCAN DFPT Γ-point phonons, permittivity and Born charges with their ground state (8 atoms, 96 k-points, further k-points of its own for the field's response): 13 s on 16 vCPUs (AMD EPYC).", "pydefect, finite-size charge corrections, 22 runs: 2 to 4 s each on 4 vCPUs (AMD EPYC), summing to 47 s.", "Its runs, timed or not, include those on the perfect crystal, and the semilocal search for the defect's structures."]}}